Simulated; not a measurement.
{"formula": "MnNiPd2", "space_group": "P4/mmm", "property": "plasma frequency and Fermi velocity", "method": {"name": "r²SCAN", "program": "The DFT code and BoltzTraP2 26.3.1", "known_error": "In our tests on 28 metals, its plasma frequencies missed the measured ones by 13% in the median and were mostly too high, most of all in the magnets Fe and FeSn, at 1.7 and 2.6 times the measured."}, "notes": ["BoltzTraP2 interpolated the bands from 810 irreducible k-points. The sums over the Fermi surface are at 300 K, without spin–orbit coupling. The plasma frequency is Drude's, unscreened. All electrons are taken to have one mean free path λ, which isn't calculated. Correlations that make electrons heavier are left out.", "These are the figures of the magnetic order that is given, and can change much with that order.", "The remaining notes are on the crystal's structure and ground state.", "r²SCAN can give a metal moments that are too large, or that the real one lacks, and can choose the wrong order."], "structure": {"cell": {"a": 3.865, "c": 3.672}, "sites": [["Mn", "1a", 0, 0, 0], ["Ni", "1c", 0.5, 0.5, 0], ["Pd", "2e", 0, 0.5, 0.5]], "relaxed_in": "r²SCAN", "starting_structure": "a calculated one from the Alexandria database"}, "values": {"plasma_frequency_eV": 6.16, "rms_fermi_velocity_1e5_m_per_s": 5.73, "resistivity_times_mean_free_path_1e-16_ohm_m2": 8.92, "lowest_plasma_frequency_eV": 6.11, "highest_plasma_frequency_eV": 6.27, "resistivity_times_mean_free_path_along_best_axis_1e-16_ohm_m2": 8.76, "resistivity_times_mean_free_path_along_worst_axis_1e-16_ohm_m2": 9.0, "spin_polarisation_of_current_percent": 38}, "ground_state": {"method": "r²SCAN", "program": "dft", "energy_above_hull_meV_per_atom": 65, "magnetic_order": "ferromagnetic"}, "notes_on_the_results": {"notes": ["The plasma frequency is 6.11 eV in the ab plane and 6.27 along c, with a root mean square of 6.16.", "The resistivity times λ is 9.00 × 10⁻¹⁶ Ω m² in the ab plane and 8.76 along c, with a harmonic mean of 8.92.", "The mean plasma frequency is 5.12 eV for the majority spin and 3.42 eV for the minority spin, which add in squares. In these sums the two spins have 0.13 and 0.48 states per eV and atom, with root-mean-square velocities of 10.3 and 3.59 × 10⁵ m/s. With one relaxation time, the current's spin polarisation is 38%, in favour of the majority spin."]}, "run_times": {"this_property": ["r²SCAN single point with band energies (4 atoms, 3,744 k-points, bands at 135 k-points, spin-polarised): 32 s on 4 vCPUs (AMD EPYC).", "r²SCAN single point with band energies, 4 runs (4 atoms, 3,744 k-points, spin-polarised): from 11 s to 20 s (both of those: bands at 320 k-points) on 16 vCPUs (AMD EPYC), summing to 60 s.", "BoltzTraP2, band interpolation and Boltzmann transport, 3 runs (4 atoms): from 21 s (11 bands, 336 irreducible k-points) to 27 s (11 bands, 810 irreducible k-points) on 4 vCPUs, summing to 70 s.", "Together these used 23 vCPU-minutes."]}}